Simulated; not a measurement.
{"formula": "C2H6Br2SSe", "space_group": "P2_1/c", "property": "refractive index and optical absorption", "method": {"name": "r²SCAN+rVV10 by independent particles, moved to HSE06's gap, without excitons, local fields, phonons or spin–orbit coupling", "program": "dft", "known_error": "In our tests on three crystals of molecules or rare-gas atoms the refractive index was 6 to 9% too high, partly because their relaxed cells are denser than the measured ones."}, "notes": ["Local fields, which are strong in a molecule or a molecular ion, would lower the index most along its bonds, and can halve the birefringence.", "The onsets rest on HSE06's gap, which is too narrow in such crystals, and leave out excitons, which lower a real edge and so take back much of that error, or reverse it. In our two tests, that gap lay 0.3 and 0.4 eV above the measured edge of absorption.", "The remaining notes are on the crystal's structure and ground state.", "In a crystal of molecules, the gap in r²SCAN+rVV10 was typically 35 to 45% narrower than by G₀W₀ in our tests."], "values": {"refractive_index_at_long_wavelengths": 2.09, "electronic_permittivity": 4.37, "refractive_index_at_589_nm": 2.21, "refractive_index_at_589_nm_by_polarisation": {"at 26° from a": 1.93, "along b": 2.15, "at 15° from c": 2.52}, "birefringence_at_long_wavelengths": 0.469, "birefringence_at_589_nm": 0.585, "abbe_number": 11, "onset_of_direct_absorption_at_1_per_μm_eV": 3.37, "onset_above_band_gap_eV": 0.07, "onset_of_direct_absorption_at_10_per_μm_eV": 3.63, "direct_absorption_at_589_nm_per_μm": 0, "efficiency_of_an_ideal_solar_cell_0.5_μm_thick_by_direct_absorption_percent": 1.9}, "structure": {"cell": {"a": 6.515, "b": 6.935, "c": 16.026, "beta": 101.05}, "sites": [["C", "4e", 0.1328, 0.0681, 0.1635], ["C", "4e", 0.1811, 0.7051, 0.9276], ["H", "4e", 0.0587, 0.5988, 0.93], ["H", "4e", 0.1056, 0.5365, 0.6119], ["H", "4e", 0.1915, 0.6893, 0.4786], ["H", "4e", 0.197, 0.5001, 0.7239], ["H", "4e", 0.2359, 0.1841, 0.1508], ["H", "4e", 0.3302, 0.6338, 0.9286], ["Se", "4e", 0.3327, 0.0726, 0.826], ["S", "4e", 0.1088, 0.6796, 0.3263], ["Br", "4e", 0.2756, 0.1996, 0.9649], ["Br", "4e", 0.3789, 0.5616, 0.1716]], "relaxed_in": "r²SCAN+rVV10", "starting_structure": "a measured one from the Crystallography Open Database"}, "ground_state": {"method": "r²SCAN+rVV10", "program": "dft", "energy_above_hull_meV_per_atom": 8, "magnetic_order": "none"}, "notes_on_the_results": {"notes": ["Every transition is moved up by 0.79 eV, which makes the least direct gap 3.30 eV, as in HSE06. That is also its band gap.", "The transition across r²SCAN+rVV10's least direct gap, at Γ, is forbidden or nearly so: its Kane energy 2|p|²/m is under 0.01 eV. The first transition at that point whose mean Kane energy is 1 eV or more lies 0.78 eV higher.", "The polarisations' onsets lie close together: their spread, from where one reaches 1 per μm to where all do, is 0.04 eV.", "Up to 10 eV, the mean ε₂, smoothed by 0.1 eV, has peaks of 10 at 4.4 eV, 1.3 at 6.6 eV, 2.9 at 7.7 eV and 3.0 at 8.5 eV."]}, "run_times": {"this_property": ["HSE06 single point with band energies (48 atoms, 18 k-points, bands at 7 k-points): 62 s on 32 vCPUs (Intel Xeon).", "r²SCAN+rVV10 single point with independent-particle optics (48 atoms, 30 k-points, 249 bands, k·p interpolation between the k-points): 35 s on 16 vCPUs (AMD EPYC).", "r²SCAN+rVV10 single point with independent-particle optics (48 atoms, 30 k-points, 1 k-point for the optics, 77 empty bands): 33 s on 16 vCPUs (Intel Xeon).", "Together these used 51 vCPU-minutes."]}}